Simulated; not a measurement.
{"formula": "TlSr2FeO5", "space_group": "Cmc2_1", "property": "effective masses", "method": {"name": "r²SCAN+U without spin–orbit coupling or phonons, as the bare bands' conductivity masses, averaged over each edge's carriers at 300 K", "program": "The DFT code and BoltzTraP2 26.3.1", "known_error": "We have no test on magnets, whose masses depend strongly on the functional and the U."}, "notes": ["A carrier's mass is the harmonic mean over directions.", "The distance to the next band is the least at one k-point, among the states within 0.1 eV of the edge.", "The moments are held in their order, which a real crystal may have lost at 300 K. Another order, even of nearly the same energy, can halve or double a heavy mass.", "These masses can depend strongly on the U, and with the same U two codes differed by a quarter in one of our tests. Real carriers in such a crystal may hop as small polarons, which are left out.", "The remaining notes are on the crystal's structure and ground state.", "In our tests on oxides, the gap in r²SCAN with a U missed measured ones by 0.5 eV on average, and was about as often too wide as too narrow.", "r²SCAN+U can choose the wrong magnetic order, or give one to a crystal that really has none."], "caution": "The crystal's structure or ground state is in some doubt; see the notes after the results.", "structure": {"cell": {"a": 3.397, "b": 14.554, "c": 10.352}, "sites": [["Tl", "4a", 0, 0.2167, 0], ["Sr", "4a", 0, 0.1172, 0.2977], ["Sr", "4a", 0, 0.1282, 0.7159], ["Fe", "4a", 0, 0.4923, 0.5265], ["O", "4a", 0, 0.0479, 0.9631], ["O", "4a", 0, 0.2876, 0.3554], ["O", "4a", 0, 0.2957, 0.6409], ["O", "4a", 0, 0.3792, -0.0078], ["O", "4a", 0, 0.5021, 0.2065]], "relaxed_in": "r²SCAN+U (U = 2.5 eV on Fe)", "starting_structure": "a calculated one from the Alexandria database"}, "values": {"electron_mass_mₑ": 0.44, "electron_masses_by_direction_mₑ": {"along a": 0.35, "along c": 0.42, "along b": 0.63}, "electron_density_of_states_mass_mₑ": 0.44, "effective_density_of_conduction_states_at_300_K_per_cm3": 7.2e+18, "distance_to_the_next_conduction_band_of_its_spin_eV": 0.97, "hole_mass_mₑ": 2.7, "hole_masses_by_direction_mₑ": {"along c": 1.3, "along a": 3.2, "along b": 29}, "hole_density_of_states_mass_mₑ": 5.2, "effective_density_of_valence_states_at_300_K_per_cm3": 3e+20, "distance_to_the_next_valence_band_of_its_spin_eV": 0.01}, "ground_state": {"method": "r²SCAN+U", "program": "dft", "energy_above_hull_meV_per_atom": 30, "magnetic_order": "antiferromagnetic"}, "notes_on_the_results": {"notes": ["The magnetic cell is twice as large as the crystal's primitive cell. That folds the bands, so the next band can be the same one, brought from another wavevector.", "The remaining notes are on the crystal's structure and ground state.", "The crystal's relaxation moved far from the starting structure."]}, "run_times": {"this_property": ["r²SCAN+U single point with band energies, 6 runs (36 atoms, 96 k-points, spin-polarised): from 2.1 min (bands at 52 k-points) to 14 min (bands at 320 k-points) on 16 vCPUs, summing to 40 min.", "BoltzTraP2, band interpolation and Boltzmann transport (36 atoms, 20 bands, 568 irreducible k-points): 20 s on 4 vCPUs (AMD EPYC).", "Together these used 11 vCPU-hours."]}}